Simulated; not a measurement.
{"formula": "Y3Ni3Cu", "space_group": "Cmcm", "property": "Bader charges", "method": {"name": "r²SCAN, with Bader's analysis of the density", "program": "our DFT code", "known_error": "In our tests on over 100 crystals, our DFT code's and VASP's mean charges of an element differed by 0.01 e in the median, and by about 0.3 e at most, in perchlorates, where our DFT code's match a calculation with all the electrons."}, "notes": ["Sites are numbered by element in the order of the structure's list, and are given only where an element's atoms differ by 0.05 e or more.", "A Bader charge is not an oxidation state: in a salt it's usually smaller, and in an alloy it also counts how the atoms share the space.", "Our own script averages the atoms' charges, and gives any maximum of the density on a bond between two like atoms of a non-metal or metalloid to those atoms.", "Electrons between the atoms, as in an electride, count as an atom's unless the density has a maximum there."], "values": {"mean_charges_e": {"Y": 1.49, "Ni": -1.26, "Cu": -0.69}, "charges_of_unlike_sites_e": {"Ni1": -1.58, "Ni2": -1.1}, "mean_basin_volumes_Å3": {"Y": 16.5, "Ni": 20.4, "Cu": 18.5}}, "structure": {"cell": {"a": 4.076, "b": 9.767, "c": 12.967}, "sites": [["Y", "4c", 0, 0.0116, 0.25], ["Y", "8f", 0, 0.294, 0.1027], ["Ni", "4c", 0, 0.7143, 0.25], ["Ni", "8f", 0, 0.4197, 0.5891], ["Cu", "4a", 0, 0, 0]], "relaxed_in": "r²SCAN", "starting_structure": "a calculated one from the Alexandria database"}, "ground_state": {"method": "r²SCAN", "program": "our DFT code", "energy_above_hull_meV_per_atom": 2, "magnetic_order": "none"}, "run_times": {"this_property": ["Our DFT code, r²SCAN single point with Bader charges (14 atoms, 384 k-points): 27 s on 16 vCPUs (AMD EPYC)."]}}